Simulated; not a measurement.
{"formula": "NaCaB5O6(OH)6·5H2O", "space_group": "P-1", "property": "relaxed structure and ground state", "method": {"name": "vdW-DF3-opt2", "program": "VASP 6.6.1", "in_general": "The crystal is relaxed with density functional theory in VASP, a plane-wave PAW code, using vdW-DF3-opt2, a nonlocal van der Waals functional, with spin. DFT starts from a learned potential's guess (PET-MAD or PET-OMat) where that lies near the starting structure, and from the starting structure too where the guess goes far. A few collinear magnetic orders are tried wherever a moment survives, and the relaxation keeps the starting symmetry unless such an order lowers it. All this is at 0 K, for perfectly ordered crystals, without zero-point energy, spin–orbit coupling or a Hubbard U. VASP gives the energies, forces and stresses, and our own optimiser moves the atoms and the cell, with the stress corrected for the finite cutoff."}, "values": {"volume_Å3_per_atom": 8.28, "density_g_per_cm3": 2.03, "formation_energy_eV_per_atom": -1.724, "band_gap_eV": 5.11, "least_direct_gap_eV": 5.18, "magnetic_order": "none"}, "structure": {"cell": {"a": 6.577, "b": 8.674, "c": 12.732, "alpha": 105.22, "beta": 90.57, "gamma": 108.17}, "sites": [["Na", "2i", 0.2469, 0.475, 0.0003], ["Ca", "2i", 0.2984, 0.1432, 0.5258], ["H", "2i", 0.0312, 0.7859, 0.5557], ["H", "2i", 0.0949, 0.5864, 0.8413], ["H", "2i", 0.0645, 0.084, 0.7077], ["H", "2i", 0.0954, 0.0967, 0.9194], ["H", "2i", 0.1267, 0.1465, 0.1061], ["H", "2i", 0.1184, 0.4056, 0.3288], ["H", "2i", 0.1297, 0.8244, 0.8188], ["H", "2i", 0.1745, 0.4337, 0.6308], ["H", "2i", 0.2982, 0.0753, 0.7296], ["H", "2i", 0.3384, 0.1866, 0.9722], ["H", "2i", 0.2922, 0.583, 0.4956], ["H", "2i", 0.3235, 0.8033, 0.0918], ["H", "2i", 0.3302, 0.7999, 0.9636], ["H", "2i", 0.424, 0.5352, 0.6453], ["H", "2i", 0.3915, 0.3586, 0.8013], ["H", "2i", 0.4913, 0.4453, 0.1812], ["B", "2i", 0.104, 0.6465, 0.2278], ["B", "2i", 0.2234, 0.7633, 0.4291], ["B", "2i", 0.2079, 0.1886, 0.2749], ["B", "2i", 0.3331, 0.9469, 0.2994], ["B", "2i", 0.4278, 0.8238, 0.7702], ["O", "2i", 0.0027, 0.4858, 0.8627], ["O", "2i", 0.0612, 0.1114, 0.1702], ["O", "2i", 0.0753, 0.8404, 0.4959], ["O", "2i", 0.0948, 0.6233, 0.331], ["O", "2i", 0.1381, 0.3125, 0.3533], ["O", "2i", 0.1877, 0.188, 0.9816], ["O", "2i", 0.2126, 0.7963, 0.2086], ["O", "2i", 0.2056, 0.0605, 0.3303], ["O", "2i", 0.2203, 0.1493, 0.7115], ["O", "2i", 0.2428, 0.7636, 0.8186], ["O", "2i", 0.3113, 0.4364, 0.5979], ["O", "2i", 0.3464, 0.7013, 0.4944], ["O", "2i", 0.3829, 0.8968, 0.3945], ["O", "2i", 0.395, 0.774, 0.0239], ["O", "2i", 0.4307, 0.2665, 0.2437], ["O", "2i", 0.4644, 0.9703, 0.7422], ["O", "2i", 0.4834, 0.4633, 0.8549]], "relaxed_in": "vdW-DF3-opt2", "starting_structure": "a measured one from the Crystallography Open Database", "before_relaxation": {"space_group": "P-1", "cell": {"a": 6.678, "b": 8.816, "c": 12.87, "alpha": 104.98, "beta": 90.36, "gamma": 109.05}, "sites": [["Na", "2i", 0.2438, 0.4774, 0.0015], ["Ca", "2i", 0.3042, 0.1422, 0.5256], ["H", "2i", 0.025, 0.807, 0.545], ["H", "2i", 0.078, 0.555, 0.842], ["H", "2i", 0.088, 0.092, 0.718], ["H", "2i", 0.113, 0.12, 0.931], ["H", "2i", 0.122, 0.134, 0.127], ["H", "2i", 0.128, 0.379, 0.331], ["H", "2i", 0.147, 0.811, 0.813], ["H", "2i", 0.229, 0.439, 0.627], ["H", "2i", 0.285, 0.086, 0.73], ["H", "2i", 0.294, 0.192, 0.973], ["H", "2i", 0.302, 0.603, 0.478], ["H", "2i", 0.336, 0.798, 0.078], ["H", "2i", 0.338, 0.809, 0.979], ["H", "2i", 0.418, 0.513, 0.634], ["H", "2i", 0.421, 0.392, 0.816], ["H", "2i", 0.487, 0.445, 0.165], ["B", "2i", 0.1005, 0.6536, 0.23], ["B", "2i", 0.2166, 0.7656, 0.4263], ["B", "2i", 0.2179, 0.1891, 0.276], ["B", "2i", 0.3315, 0.9494, 0.2998], ["B", "2i", 0.4276, 0.8263, 0.7697], ["O", "2i", 0.0025, 0.4776, 0.8597], ["O", "2i", 0.0631, 0.1132, 0.1772], ["O", "2i", 0.0735, 0.842, 0.4932], ["O", "2i", 0.0888, 0.6299, 0.3308], ["O", "2i", 0.1639, 0.3183, 0.3531], ["O", "2i", 0.185, 0.1925, 0.9794], ["O", "2i", 0.2071, 0.8015, 0.211], ["O", "2i", 0.216, 0.065, 0.3323], ["O", "2i", 0.224, 0.1462, 0.7106], ["O", "2i", 0.2405, 0.7617, 0.813], ["O", "2i", 0.3302, 0.4293, 0.6021], ["O", "2i", 0.3317, 0.7008, 0.4915], ["O", "2i", 0.3792, 0.8976, 0.3934], ["O", "2i", 0.3893, 0.7748, 0.0235], ["O", "2i", 0.4333, 0.2591, 0.2398], ["O", "2i", 0.4664, 0.9711, 0.7424], ["O", "2i", 0.487, 0.4707, 0.8586]]}}, "measured": ["Measured at an unlisted temperature: a = 6.678 Å, b = 8.816 Å, c = 12.870 Å, α = 104.98°, β = 90.36° and γ = 109.05° (Ghose et al., American Mineralogist 63, 160, 1978; COD 9000600). The relaxed volume is 3.8% smaller. In the measured cell, the relaxed fractional coordinates put every atom but H within 0.18 Å of its measured place, and every H within 0.36 Å. A measured place of H is often rough, above all where it was found with X-rays, which hardly see H and put it too near the atom that it is bonded to."], "notes_on_the_results": {"notes": ["Relaxed NaCaB₅O₆(OH)₆·5H₂O: space group P-1, 80 atoms in the primitive cell, 8.28 Å³ per atom, 2.03 g/cm³", "Neighbours: Na has 6 O at 2.34 to 2.44 Å [NaO₆ octahedron, angles 82 to 106°]. Ca has 8 O at 2.36 to 2.56 Å [1 more O at 3.27 Å]. H1, H3, H4, H6, H8, H13, H14, H15 and H16 have 1 O at 0.98 to 1.00 Å, and face 1 O at 1.79 to 1.94 Å (O–H···O 154 to 177°). H2, H5, H7, H9, H10 and H12 have 1 O at 1.00 to 1.04 Å, and face 1 O at 1.52 to 1.74 Å (O–H···O 162 to 174°). H11 has 1 O at 0.98 Å, and faces 1 O at 2.07 Å (O–H···O 139°). B1 and B5 have 3 O at 1.36 to 1.39 Å. B2, B3 and B4 have 4 O at 1.45 to 1.52 Å. O1 has 1 H at 1.00 Å, 1 B at 1.39 Å and 2 Na at 2.41 and 2.44 Å. O2, O5 and O10 have 1 H at 0.98 to 1.04 Å and 1 B at 1.39 to 1.50 Å. O3 has 1 H at 1.00 Å, 1 B at 1.50 Å and 2 Ca at 2.50 and 2.52 Å. O4, O7, O15 and O16 have 2 B at 1.36 to 1.52 Å (119 to 123° apart). O6 and O14 have 2 H at 0.98 to 1.00 Å (106 to 110° apart) and 1 Na at 2.34 to 2.40 Å. O8 has 2 B at 1.46 and 1.47 Å (123° apart) and 1 Ca at 2.42 Å. O9 and O11 have 2 H at 0.99 to 1.00 Å (105 to 106° apart) and 1 Ca at 2.41 to 2.44 Å. O12 has 1 H at 0.98 Å, 1 B at 1.46 Å and 1 Ca at 2.36 Å. O13 has 2 B at 1.46 and 1.47 Å (121° apart) and 2 Ca at 2.48 and 2.56 Å. O17 has 2 H at 0.99 Å (107° apart) and 2 Na at 2.38 and 2.43 Å (Na–O–Na 84°). The shortest Na–Na distance is 3.22 Å and Ca–Ca 3.88 Å.", "The strongest bonds, judged by their lengths, form layers, and the shortest contact between those is H–O at 1.64 Å. Between atoms other than H it is O–O at 2.64 Å.", "DFT ends in this structure both from the starting structure and from a learned potential's guess.", "Formation energy: −1.724 eV per atom, from bcc Na (space group Im-3m), fcc Ca (space group Fm-3m), H₂ molecules, α-rhombohedral B (space group R-3m) and O₂ molecules.", "Magnetism: no moments survive from a start with parallel spins.", "Band gap (vdW-DF3-opt2): 5.11 eV, indirect, from the zone-boundary point k = (0, 0.5, −0.5) to Γ. The least direct gap is 5.18 eV, at Γ. Here k is in the reciprocal axes of the conventional cell."]}, "run_times": {"this_calculation": ["The learned potential PET-MAD, first guess at the structure, which DFT may not use (80 atoms): 41 s on 4 vCPUs (AMD EPYC).", "VASP, vdW-DF3-opt2 single point, 2 runs (80 atoms, 8 k-points, spin-polarised, light settings): 8.3 to 8.5 min each on 32 vCPUs (AMD EPYC).", "The learned potential PET-OMat, finite-difference Hessian to precondition DFT's relaxation, 4 runs (80 atoms): 43 to 58 s each on 4 vCPUs, summing to 3.3 min.", "VASP, vdW-DF3-opt2 relaxation, 3 runs (80 atoms): from 23 min (6 k-points, 8 steps) to 50 min (8 k-points, 15 steps) on 32 vCPUs (AMD EPYC), summing to 1.9 h.", "VASP, vdW-DF3-opt2 relaxation, unconverged (80 atoms, 6 k-points, 26 steps): 83 min on 32 vCPUs (Intel Xeon).", "VASP, vdW-DF3-opt2 single point with band energies (80 atoms, 18 k-points, bands at 130 k-points): 47 min on 32 vCPUs (AMD EPYC).", "Together these used 141 vCPU-hours."]}}